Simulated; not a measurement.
{"formula": "Ca2LaIrO6", "space_group": "P2_1/c", "property": "relaxed structure and formation energy", "method": {"name": "r²SCAN", "program": "our DFT code", "known_error": "On oxides and halides in our tests, it missed measured formation enthalpies by 0.07 eV per atom and volumes by 1% on average. Its competing phases and elements may have used any of our builds. Put on one zero, their energies agreed within 0.13 meV per atom in nine of ten, but about one magnetic run in fifty ended in another state."}, "notes": ["A learned potential took the relaxation's first steps, and DFT finished it. No distortion of lower symmetry was looked for, except any that an order of spins or orbitals brings, so the crystal may be unstable against one.", "The hull is built from a list of measured and predicted phases of these elements, in the same method. Most of those were relaxed by a learned potential and then loosely by DFT, which in a few left the potential's cell as it was.", "In our tests the cohesive energies of 22 transition metals missed by 0.4 eV per atom on average, and a compound carries its elements' errors in proportion.", "A label such as O1 counts that element's sites, in the structure's order.", "The formation energy is relative to fcc Ca, double hcp La, fcc Ir and O₂ molecules.", "Our list of phases has no other structure of this formula, so none was compared.", "Without a U, r²SCAN can turn an insulating oxide or halide with moments into a metal.", "The magnetic orders were compared without spin–orbit coupling, which is strong on Ir, and can change which is lowest.", "r²SCAN can give a metal moments that are too large, or that the real one lacks, and can choose the wrong order."], "caution": "Some of these results are doubtful; see the notes after them.", "structure": {"cell": {"a": 5.61, "b": 5.961, "c": 9.981, "beta": 124.8}, "sites": [["Ca", "4e", 0.244, 0.0519, 0.734], ["La", "2a", 0, 0, 0], ["Ir", "2d", 0.5, 0, 0.5], ["O", "4e", 0.1555, 0.0734, 0.2744], ["O", "4e", 0.2512, 0.6706, 0.0464], ["O", "4e", 0.4236, 0.2303, 0.0788]], "relaxed_in": "r²SCAN", "before_relaxation": {"source": "a calculated one from the Open Quantum Materials Database", "space_group": "P2_1/c", "cell": {"a": 5.626, "b": 5.93, "c": 9.885, "beta": 124.4}, "sites": [["Ca", "4e", 0.2612, 0.0565, 0.743], ["La", "2a", 0, 0, 0], ["Ir", "2d", 0.5, 0, 0.5], ["O", "4e", 0.15, 0.066, 0.2763], ["O", "4e", 0.2679, 0.6768, 0.0552], ["O", "4e", 0.4126, 0.2226, 0.0781]]}}, "values": {"formation_energy_eV_per_atom": -2.504, "energy_above_hull_meV_per_atom": 91, "cohesive_energy_eV_per_atom": 5.73, "band_gap_eV": 0.0, "states_at_fermi_level_per_eV_per_atom": 0.06, "unenhanced_sommerfeld_coefficient_mJ_per_K2_per_mol_of_atoms": 0.15, "density_g_per_cm3": 6.15, "volume_Å3_per_atom": 13.7, "magnetic_order": "ferromagnetic", "kind_of_order_is_decided_in_this_method": false, "net_moment_μB_per_formula_unit": 2.0, "formation_energy_with_spin_orbit_eV_per_atom": -2.52, "band_gap_with_spin_orbit_eV": 0.0, "states_at_fermi_level_with_spin_orbit_per_eV_per_atom": null, "dimensions_of_bonding": 3, "is_polar": false, "nearest_neighbours_Å": {"Ir–O": 1.94, "La–O": 2.3, "Ca–O": 2.31}, "neighbours": {"Ca": "7 O at 2.31 to 2.91 Å [1 more O at 3.17 Å]", "La": "6 O (2 at 2.30, 2 at 2.39 and 2 at 2.45 Å) [LaO₆ octahedron, angles 82 to 98°]", "Ir": "6 O (2 at 1.94, 2 at 1.98 and 2 at 2.01 Å) [IrO₆ octahedron]", "O1": "1 Ir at 2.01 Å, 2 Ca at 2.32 and 2.37 Å and 1 La at 2.39 Å", "O2": "1 Ir at 1.98 Å, 1 La at 2.30 Å and 3 Ca (1 at 2.31, 1 at 2.68 and 1 at 2.91 Å)", "O3": "1 Ir at 1.94 Å, 2 Ca at 2.41 and 2.62 Å and 1 La at 2.45 Å"}, "shortest_distances_of_other_pairs_Å": {"Ca–La": 3.29, "Ca–Ir": 3.38, "Ca–Ca": 3.89}, "lowest_mixture_of_other_formulas": [{"formula": "La5Ir2O12", "space_group": "C2/m", "share_of_atoms": 0.38, "formation_energy_eV_per_atom": -2.809, "structure_is_from": "Alexandria"}, {"formula": "Ca3IrO6", "space_group": "R-3", "share_of_atoms": 0.3, "formation_energy_eV_per_atom": -2.364, "structure_is_from": "OQMD"}, {"formula": "Ca5Ir3O12", "space_group": "P-62m", "share_of_atoms": 0.2, "formation_energy_eV_per_atom": -2.159, "structure_is_from": "OQMD"}, {"formula": "CaO", "space_group": "Fm-3m", "share_of_atoms": 0.12, "formation_energy_eV_per_atom": -3.219, "structure_is_from": "the Materials Project"}], "energy_above_that_mixture_meV_per_atom": 91}, "notes_on_the_results": {"notes": ["The values with spin–orbit coupling rest on a further run, with no atom moved and the spins started along c. All the others leave it out. In our tests on six compounds, our DFT code and VASP differed by 0.01 eV per atom on average in the coupling's effect on the formation energy. The states vary steeply with energy near the Fermi level, so their average can be far from the density at that level itself.", "The states at the Fermi level are averaged over about 0.1 eV. Its bands overlap so little that this average may be what gives it most of them, so they and the Sommerfeld coefficient are only rough.", "Through its 7 O, Ca shares a face with 1 La, edges with 3 Ca, 1 La and 3 Ir, and corners with 4 Ca, 2 La and 1 Ir. Through its 6 O, La shares faces with 2 Ca, edges with 2 Ca, and corners with 4 Ca and 6 Ir. Through its 6 O, Ir shares edges with 6 Ca, and corners with 2 Ca and 6 La.", "The magnetic order is undecided, since the lowest states are too close to rank with confidence.", "The gap depends on the order: in r²SCAN and on the same k-points, another state, with opposed spins and no net moment, has a gap of 0.41 eV.", "Any gap is under 0.05 eV, as the valence and conduction bands touch or nearly do.", "With spin–orbit coupling it has no gap, as the valence and conduction bands, of both spins together, overlap by at least 0.05 eV.", "By the formula's charges, its Ir has four 5d electrons, and in an octahedron spin–orbit coupling usually leaves such an ion with no moment (J = 0). So the real crystal may well have no moments on Ir, and no order of them. In our tests K₂OsBr₆ and Ba₂YIrO₆ kept their moments even with the coupling, though both are really non-magnetic (Warzanowski et al., doi:10.1103/PhysRevB.108.125120, 2023; and Hammerath et al., arXiv:1707.06027, 2017)."]}, "run_times": {"relaxation_and_ground_state": ["The learned potential PET-MAD, first guess at the structure, which DFT may not use (20 atoms): 12 s on 4 vCPUs (AMD EPYC).", "Our DFT code, r²SCAN single point, 2 runs (20 atoms): 19 s (96 k-points, light settings) and 23 s (36 k-points, spin-polarised) on 4 vCPUs (AMD EPYC).", "Our DFT code, r²SCAN single point, 14 runs (spin-polarised): from 12 s (20 atoms, 100 k-points, light settings) to 92 s (40 atoms, 192 k-points) on 16 vCPUs (AMD EPYC), summing to 7.4 min.", "Our DFT code, r²SCAN relaxation, 3 runs (spin-polarised): from 37 s (40 atoms, 36 k-points, 5 steps) to 78 s (40 atoms, 192 k-points, 3 steps) on 16 vCPUs (AMD EPYC), summing to 3.0 min.", "Our DFT code, r²SCAN single point with band energies, 3 runs (20 atoms, 384 k-points, spin-polarised): from 36 s (bands at 25 k-points) to 63 s (bands at 257 k-points) on 16 vCPUs (AMD EPYC), summing to 2.5 min.", "Our DFT code, r²SCAN single point with density of states (20 atoms, 80 k-points, 640-point k-mesh for the density of states, spin-polarised): 37 s on 16 vCPUs (AMD EPYC).", "Our DFT code, r²SCAN+SOC single point with density of states (20 atoms, 80 k-points, 640-point k-mesh for the density of states): 97 s on 16 vCPUs (AMD EPYC).", "Our DFT code, r²SCAN+SOC single point with band energies (20 atoms, 80 k-points, bands at 21 k-points): 33 s on 16 vCPUs (AMD EPYC).", "Together these used 4.2 vCPU-hours."]}}